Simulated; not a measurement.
{"formula": "Na3VOS3", "space_group": "Cmc2_1", "property": "Seebeck coefficient against doping and temperature", "of": {"carriers": "electrons"}, "method": {"name": "Boltzmann equation at a constant relaxation time, on HSE06's bands with spin–orbit coupling, as our own script fitted them to its levels and r²SCAN's", "program": "The DFT code and BoltzTraP2 26.3.1", "known_error": "In our only tests with gaps over 1 eV in r²SCAN, on three oxides and TiCoSb, whose gaps reach 2.2 eV, it fell short of all 14 measured coefficients, typically by a third."}, "notes": ["BoltzTraP2 interpolated the bands from 85 k-points that symmetry leaves distinct, and misses further points near the edges by about 1 meV.", "Each mass is that of one parabolic band with as many electrons and the same conductivity or Seebeck coefficient.", "The values without an axis are for grains of all orientations side by side.", "While one sign of carrier conducts, the coefficient depends on how the relaxation time changes with energy, and not on its length. The second set of values has scattering in proportion to the density of states, which in doped crystals missed measurements by more, nearly always falling short, and sometimes had the wrong sign.", "The highest power factor is sought among the dopings of 10¹⁷ to 10²¹ per cm³ that give the coefficient the carriers' own sign, and leave the Fermi level within 0.5 eV of the gap.", "Doping only moves the Fermi level in the static crystal's bands, which is crude at 10²¹ per cm³. Phonon drag and polarons are left out, and whether the crystal can be so doped or so heated isn't calculated.", "The remaining notes are on the crystal's structure and ground state.", "In our tests on thirteen oxides of pentavalent V, the gap in r²SCAN was from 13% narrower than the measured one to 30% wider, and more often wider."], "structure": {"cell": {"a": 9.652, "b": 11.871, "c": 5.87}, "sites": [["Na", "4a", 0, 0.1186, 0], ["Na", "8b", 0.2065, 0.3794, 0.02], ["V", "4a", 0, 0.2965, 0.419], ["O", "4a", 0, 0.3014, 0.1374], ["S", "4a", 0, 0.1187, 0.5158], ["S", "8b", 0.1895, 0.376, 0.5344]], "relaxed_in": "r²SCAN", "starting_structure": "a measured one from the Crystallography Open Database"}, "values": {"net_doping_per_cm3": [1e+18, 1e+19, 1e+20, 1e+21], "seebeck_coefficient_microvolt_per_K": {"300 K": [-678, -480, -285, -110], "600 K": [-752, -554, -356, -161], "900 K": [-786, -587, -389, -191]}, "seebeck_coefficient_with_scattering_by_density_of_states_microvolt_per_K": {"300 K": [-610, -412, -218, -60], "600 K": [-704, -505, -308, -120], "900 K": [-750, -551, -353, -157]}, "seebeck_coefficient_by_axis_microvolt_per_K": {"a": {"300 K": [-695, -497, -302, -124], "600 K": [-762, -563, -365, -168], "900 K": [-790, -592, -393, -193]}, "b": {"300 K": [-646, -448, -252, -69], "600 K": [-718, -520, -322, -127], "900 K": [-761, -562, -364, -168]}, "c": {"300 K": [-690, -492, -298, -126], "600 K": [-771, -573, -375, -182], "900 K": [-804, -605, -407, -208]}}, "conductivity_over_relaxation_time_1e18_per_ohm_m_s": {"300 K": [0.0083, 0.083, 0.8, 6.1], "600 K": [0.005, 0.05, 0.49, 4.2], "900 K": [0.0034, 0.034, 0.34, 3.0]}, "conductivity_over_relaxation_time_by_axis_1e18_per_ohm_m_s": {"a": {"300 K": [0.013, 0.13, 1.3, 11], "600 K": [0.0089, 0.089, 0.88, 7.8], "900 K": [0.0062, 0.062, 0.62, 5.5]}, "b": {"300 K": [0.0085, 0.085, 0.8, 4.7], "600 K": [0.0039, 0.039, 0.38, 2.8], "900 K": [0.0023, 0.023, 0.22, 1.9]}, "c": {"300 K": [0.0033, 0.033, 0.32, 2.6], "600 K": [0.0023, 0.023, 0.22, 2.0], "900 K": [0.0017, 0.017, 0.17, 1.5]}}, "fermi_level_above_the_conduction_band_bottom_eV": {"300 K": [-0.15, -0.08, -0.02, 0.06], "600 K": [-0.35, -0.24, -0.12, 0.02], "900 K": [-0.58, -0.41, -0.23, -0.04]}, "conductivity_mass_in_electron_masses": {"300 K": [3.4, 3.4, 3.5, 4.6], "600 K": [5.6, 5.6, 5.7, 6.7], "900 K": [8.3, 8.3, 8.4, 9.5]}, "seebeck_mass_in_electron_masses": {"300 K": [4.2, 4.2, 4.2, 4.0], "600 K": [3.7, 3.7, 3.7, 3.4], "900 K": [3.2, 3.2, 3.2, 2.9]}, "highest_power_factor_over_relaxation_time_1e10_W_per_m_K2_s": {"300 K": 8.9, "600 K": 11, "900 K": 11}, "doping_at_that_power_factor_per_cm3": {"300 K": 4e+20, "600 K": 7e+20, "900 K": 9e+20}, "seebeck_coefficient_at_that_power_factor_microvolt_per_K": {"300 K": -172, "600 K": -190, "900 K": -197}, "gap_of_these_bands_eV": 2.87}, "ground_state": {"method": "r²SCAN", "program": "dft", "energy_above_hull_meV_per_atom": 0, "magnetic_order": "none"}, "notes_on_the_results": {"notes": ["The bands are r²SCAN's, corrected by a fit to HSE06's own levels at 38 k-points. Near the edges the fit misses a point that is left out of it by about 3 meV, on average.", "The bands have a gap of 2.87 eV, against a gap of 2.18 eV in r²SCAN with spin–orbit coupling.", "Within 0.3 eV of their bottom, the conduction bands have minima at the zone-boundary point k = (0.5, 0.5, 0) (2 valleys), at the zone-boundary point k = (0.5, 0.5, 0.5) (one valley, 0.14 eV higher), at the zone-boundary point k = (0, 1, 0.5) (one valley, shared by 2 bands, 0.27 eV higher) and at a point near k = (0.71, 0, 0) (2 valleys, 0.27 eV higher). Here k is in the reciprocal axes of the conventional cell. Valleys with a barrier of under 15 meV between them count as one."]}, "run_times": {"this_property": ["r²SCAN+SOC single point with band energies, 4 runs (16 atoms, 32 k-points): from 12 s (bands at 25 k-points) to 38 s (bands at 69 k-points) on 16 vCPUs, summing to 1.7 min.", "Gaussian-process model of a hybrid's correction to the bands, 3 runs: 1 to 2 s each on 4 vCPUs (AMD EPYC), summing to 4 s.", "HSE06+SOC single point with band energies, 4 runs (16 atoms, 3×3×3 k-mesh, light settings): from 1.7 min (bands at 6 k-points) to 3.4 min (bands at 9 k-points) on 32 vCPUs (Intel Xeon), summing to 9.4 min.", "BoltzTraP2, band interpolation and Boltzmann transport (16 atoms, 32 bands, 85 irreducible k-points): 8 s on 4 vCPUs (AMD EPYC).", "BoltzTraP2, band interpolation and search for valleys (16 atoms, 32 bands, 85 irreducible k-points): 3 s on 4 vCPUs (AMD EPYC).", "Together these used 5.5 vCPU-hours."]}}